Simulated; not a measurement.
{"formula": "BaSrAu2Bi2", "space_group": "P-3m1", "property": "relaxed structure and formation energy", "method": {"name": "r²SCAN+rVV10", "program": "dft", "known_error": "On compounds with a large volume per atom in our tests, it missed measured formation enthalpies by 0.06 eV per atom and volumes by 1.7% on average. Its competing phases and elements may have used one too. Put on one zero, their energies agreed within 0.13 meV per atom in nine of ten, but about one magnetic run in fifty ended in another state."}, "notes": ["The hull is built from a list of measured and predicted phases of these elements, in the same method. Most of those were relaxed by a learned potential and then loosely by DFT, which in a few left the potential's cell as it was.", "In our tests the cohesive energies of 22 transition metals missed by 0.4 eV per atom on average, and a compound carries its elements' errors in proportion.", "Without spin–orbit coupling, which lowers free atoms of Tl, Pb, Bi and Po, the cohesive energy is too high.", "The states at the Fermi level are averaged over about 0.1 eV.", "Our list of phases has no other structure of this formula, so none was compared."], "structure": {"cell": {"a": 4.866, "c": 8.967}, "sites": [["Ba", "1a", 0, 0, 0], ["Sr", "1b", 0, 0, 0.5], ["Au", "2d", "1/3", "2/3", 0.2744], ["Bi", "2d", "1/3", "2/3", 0.7457]], "relaxed_in": "r²SCAN+rVV10", "before_relaxation": {"source": "a calculated one from the Open Quantum Materials Database", "space_group": "P3m1", "cell": {"a": 4.926, "c": 9.127}, "sites": [["Ba", "1a", 0, 0, 0], ["Sr", "1a", 0, 0, 0.4984], ["Au", "1b", "1/3", "2/3", 0.274], ["Au", "1c", "2/3", "1/3", 0.7434], ["Bi", "1b", "1/3", "2/3", 0.7366], ["Bi", "1c", "2/3", "1/3", 0.2534]]}}, "values": {"formation_energy_eV_per_atom": -0.878, "energy_above_hull_meV_per_atom": 0, "cohesive_energy_eV_per_atom": 3.69, "band_gap_eV": 0.0, "states_at_fermi_level_per_eV_per_atom": 0.04, "unenhanced_sommerfeld_coefficient_mJ_per_K2_per_mol_of_atoms": 0.09, "density_g_per_cm3": 9.36, "volume_Å3_per_atom": 30.65, "magnetic_order": "none", "formation_energy_with_spin_orbit_eV_per_atom": -0.858, "band_gap_with_spin_orbit_eV": 0.0, "states_at_fermi_level_with_spin_orbit_per_eV_per_atom": 0.03, "dimensions_of_bonding": 3, "is_polar": false, "nearest_neighbours_Å": {"Au–Bi": 2.82, "Sr–Au": 3.46, "Ba–Bi": 3.62}, "neighbours": {"Ba": "6 Bi at 3.62 Å and 6 Au at 3.73 Å", "Sr": "6 Au at 3.46 Å and 6 Bi at 3.57 Å", "Au": "3 Bi at 2.82 Å, 3 Sr at 3.46 Å and 3 Ba at 3.73 Å", "Bi": "3 Au at 2.82 Å, 3 Sr at 3.57 Å and 3 Ba at 3.62 Å"}, "lowest_mixture_of_other_formulas": [{"formula": "BaAuBi", "space_group": "P6_3/mmc", "share_of_atoms": 0.5, "formation_energy_eV_per_atom": -0.918}, {"formula": "SrAuBi", "space_group": "P6_3/mmc", "share_of_atoms": 0.5, "formation_energy_eV_per_atom": -0.83}], "energy_above_that_mixture_meV_per_atom": -4}, "notes_on_the_results": {"notes": ["DFT reaches this structure both by itself and after a learned potential has taken the relaxation's first steps. No distortion of lower symmetry was looked for, except any that an order of spins or orbitals brings, so the crystal may be unstable against one.", "The values with spin–orbit coupling rest on a further run, with no atom moved. All the others leave it out. In our tests on four compounds of Pb, formation energies lay 0.12 eV per atom below measured enthalpies on average without the coupling, and 0.03 below with it. The coupling's change in the states at the Fermi level is only rough, above all near a band's edge, since its tetrahedra aren't corrected for the bands' curvature. The states vary steeply with energy near the Fermi level, so their average can be far from the density at that level itself.", "The crystal's relaxation began in space group P3m1 with 6 atoms in the primitive cell, and ended within 0.03 Å of the higher symmetry of space group P-3m1.", "The formation energy is relative to bcc Ba, fcc Sr (ferromagnetic in r²SCAN+rVV10, unlike the real metal; the moments lower it by about 8 meV per atom), fcc Au and rhombohedral Bi.", "The relaxed crystal is itself among the listed phases, one from OQMD.", "No lower state came from starting with parallel spins.", "It has no gap, as the valence and conduction bands overlap, by at least 0.27 eV.", "With spin–orbit coupling it has no gap, as the valence and conduction bands overlap by at least 0.10 eV. Without it there is none, as they overlap by at least 0.27 eV. The two overlaps come from different k-points, so a change in them needn't all be the coupling's."]}, "run_times": {"relaxation_and_ground_state": ["The learned potential PET-MAD, first guess at the structure, which DFT may not use (6 atoms): 10 s on 4 vCPUs (Intel Xeon).", "r²SCAN+rVV10 single point, 8 runs (6 atoms): from 9 s (196 k-points, light settings) to 18 s (288 k-points) on 4 vCPUs (AMD EPYC), summing to 1.7 min.", "r²SCAN+rVV10 relaxation, 4 runs (6 atoms): from 10 s (75 k-points, 4 steps) to 29 s (144 k-points, 7 steps) on 4 vCPUs (AMD EPYC), summing to 70 s.", "r²SCAN+rVV10 relaxation, 2 runs (6 atoms, 6 steps): 14 s (243 k-points) and 16 s (288 k-points) on 16 vCPUs (AMD EPYC).", "r²SCAN+rVV10 single point with band energies, 2 runs (6 atoms, 288 k-points): 11 s (bands at 161 k-points) and 18 s (bands at 494 k-points) on 16 vCPUs (AMD EPYC).", "r²SCAN+rVV10 single point with band energies (6 atoms, 288 k-points, bands at 15 k-points): 12 s on 4 vCPUs (AMD EPYC).", "r²SCAN+rVV10 single point with density of states (6 atoms, 144 k-points, 1,152-point k-mesh for the density of states): 7 s on 16 vCPUs (AMD EPYC).", "r²SCAN+rVV10+SOC single point with density of states (6 atoms, 144 k-points, 1,152-point k-mesh for the density of states): 63 s on 16 vCPUs (AMD EPYC).", "r²SCAN+rVV10+SOC single point with band energies (6 atoms, 144 k-points, bands at 10 k-points): 15 s on 16 vCPUs (AMD EPYC).", "Together these used 51 vCPU-minutes."]}}